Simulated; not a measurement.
{"formula": "RbHf2(PO4)3", "space_group": "R-3c", "property": "elastic stiffness", "method": {"name": "r²SCAN, from the stresses under strains of about 1% with the atoms relaxed, at 0 K", "program": "dft", "known_error": "In our tests of r²SCAN on semiconductors and insulators without moments, the bulk modulus was typically 6% from the measured one (167 crystals), and the shear modulus 4%, mostly too high (57)."}, "notes": ["The constants are the independent ones, in Voigt's notation, with x along a and y in the plane of a and b.", "The first three moduli are a polycrystal's, as Hill's means of Reuss's and Voigt's bounds, and they give the sound speeds and the Debye temperature. The hydrostatic bulk modulus is a single crystal's, in the limit of zero pressure. The minimum conductivity is Cahill's estimate of what vibrations alone would carry in the same solid fully disordered, at high temperature, and isn't the crystal's.", "An elastically stable crystal can still have unstable vibrations.", "The values leave out spin–orbit coupling.", "The remaining notes are on the crystal's structure and ground state.", "The gap in r²SCAN is typically 20 to 30% too narrow, by our tests."], "structure": {"cell": {"a": 8.658, "c": 24.414}, "sites": [["Rb", "6b", 0, 0, 0], ["Hf", "12c", 0, 0, 0.1513], ["P", "18e", 0.2847, 0, 0.25], ["O", "36f", 0.0262, 0.2011, 0.9001], ["O", "36f", 0.0562, 0.2145, 0.2008]], "relaxed_in": "r²SCAN", "starting_structure": "a calculated one from the Materials Cloud three-dimensional crystals database, as copied in the data set Massive Atomic Diversity"}, "values": {"bulk_modulus_GPa": 128, "shear_modulus_GPa": 55.1, "young_modulus_GPa": 145, "poisson_ratio": 0.31, "elastically_stable": true, "elastic_constants_GPa": {"C11": 174, "C12": 84.6, "C13": 110, "C33": 206, "C44": 85.7, "C14": -15.5}, "density_g_per_cm3": 4.57, "hydrostatic_bulk_modulus_GPa": 126, "bulk_modulus_bounds_GPa": [126, 130], "shear_modulus_bounds_GPa": [50.4, 59.9], "universal_anisotropy_index": 0.97, "bulk_over_shear_modulus": 2.32, "young_moduli_along_x_y_z_GPa": [105, 105, 112], "linear_compressibilities_along_x_y_z_per_TPa": [3.31, 3.31, 1.31], "longitudinal_sound_speed_km_per_s": 6.64, "transverse_sound_speed_km_per_s": 3.47, "mean_sound_speed_km_per_s": 3.88, "debye_temperature_K": 472, "minimum_lattice_thermal_conductivity_W_per_m_K": 1.3}, "measured": ["Measured: density 4.59 g/cm³ (single crystal, directly measured density).", "Measured: density 4.62 g/cm³ (single crystal, X-ray density, X-ray diffraction)."], "ground_state": {"method": "r²SCAN", "program": "dft", "energy_above_hull_meV_per_atom": 0, "magnetic_order": "none"}, "run_times": {"this_property": ["r²SCAN relaxation in a fixed cell for the elastic constants, 5 runs (36 atoms, 50 k-points): from 18 s (3 steps) to 46 s (6 steps) on 16 vCPUs (AMD EPYC), summing to 3.1 min."]}}